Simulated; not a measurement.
{"formula": "CaTiO3", "space_group": "Pnma", "property": "point defect", "of": {"defect": "Al on Ti's site"}, "method": {"name": "HSE06 supercell at one k-point, with the atoms held where r²SCAN left them after a search in PBEsol, and corrected for its size", "program": "VASP 6.6.1, with our DFT code for the band gap and the permittivities, and pydefect 0.10.1 for the correction", "known_error": "Only two deep acceptors' levels were checked, which were 0.06 and 0.13 eV deeper than measured."}, "notes": ["This Al has no valence electron left to give once the defect's charge is −1, so at +1 the further holes are on the host's atoms, some of which may have formed a new bond. Only the nearest neighbours are listed, so longer bonds may be left out.", "In such a compound of Ti, HSE06's gap may be too wide as well as too narrow, and the levels' depths err with it.", "The remaining notes are on the crystal's structure and ground state.", "The gap in r²SCAN is typically 20 to 30% too narrow, by our tests."], "caution": "Some of these results are doubtful; see the notes after them.", "structure": {"cell": {"a": 5.451, "b": 7.624, "c": 5.362}, "sites": [["Ca", "4c", 0.042, 0.25, 0.4913], ["Ti", "4a", 0, 0, 0], ["O", "4c", 0.481, 0.25, 0.5768], ["O", "8d", 0.21, 0.5403, 0.7094]], "relaxed_in": "r²SCAN", "starting_structure": "a measured one from the Crystallography Open Database"}, "values": {"host_band_gap_eV": 3.92, "stable_charges": null, "transition_levels": [{"charges": "+1/-1", "above_valence_band_eV": null, "below_conduction_band_eV": null}]}, "ground_state": {"method": "r²SCAN", "program": "our DFT code", "energy_above_hull_meV_per_atom": 0, "magnetic_order": "none"}, "notes_on_the_results": {"notes": ["By its imaginary polar vibration the perfect crystal would distort at 0 K, and these numbers are for the undistorted form.", "Charges from +3 to −1 were calculated, in a supercell of 80 atoms whose images lie 10.7 Å apart. There, at one mean-value k-point, away from Γ, VASP relaxed twelve defect structures with PBEsol, and then, with r²SCAN, the best at each charge that the defect held. A relaxation stops, often at its first step in the second functional, once it is predicted to gain under 4 meV more in the first or 8 meV in the second, and that gain is counted. One that runs out of steps may have up to 50 meV left. The size correction (after Kumagai and Oba) uses a static permittivity taken as over 200. In our DFT code's perturbation theory with r²SCAN a polar vibration is imaginary, at 34i cm⁻¹, so the crystal has no static permittivity of its own, and that vibration is taken as real and very soft.", "VASP then ran HSE06 on four of the defect's structures and on the perfect cell, with the atoms held. Those are the states that were stable in r²SCAN or might become so, and the hybrid hasn't tested any other charge. The valence-band top is the perfect cell's highest level, moved by r²SCAN's step from its k-point to the true top, and the gap of 3.9 eV is HSE06's by our DFT code.", "The study in r²SCAN has these doubts. At a charge of +1, but for the move of the valence-band top to HSE06's, holes are bound hardly more deeply than in the perfect crystal, if at all, and may lie on the host. So that charge isn't counted. Whether a charge more positive than −1 is stable isn't known, since that turns on an energy that this method can't give. The hybrid ran only on its structures, so a level beside a charge of +1 isn't settled here either.", "As the Fermi level rises through the gap, the defect's charge seems to go from +1 to −1. (+1/−1) isn't settled, and came out 0.93 eV above the valence-band top and 2.99 eV below the conduction-band bottom. It takes more than one electron at once (negative U), and there the charge 0 lies 0.37 eV higher.", "Counting from the valence-band top, the study from r²SCAN's energies, in the same gap, has (+1/−1) at 0.73 eV. Not all of that study's levels are settled.", "At a charge of −1, it has 6 O at 1.93 Å, where Ti had 6 O at 1.96 Å. At a charge of +1, it has 6 O at 1.80 to 1.97 Å, where Ti had 6 O at 1.96 Å, and one O atom has moved 0.9 Å off its site.", "At a charge of +1, HSE06 leaves a force of 0.9 eV/Å, net of any in the perfect cell, on an atom, so that state might gain up to some tenths of an eV by relaxing."]}, "run_times": {"this_property": ["Our DFT code, r²SCAN single point (20 atoms, 36 k-points): 8 s on 4 vCPUs (AMD EPYC).", "Our DFT code, HSE06 single point with band energies (20 atoms, 54 k-points, bands at 3 k-points): 67 s on 16 vCPUs (AMD EPYC).", "Our DFT code, r²SCAN single point with band energies (20 atoms, 96 k-points, bands at 4 k-points): 17 s on 4 vCPUs (AMD EPYC).", "Our DFT code, r²SCAN DFPT Γ-point phonons, permittivity and Born charges with their ground state (20 atoms, 72 k-points, further k-points of its own for the field's response): 75 s on 16 vCPUs (AMD EPYC).", "Our DFT code, r²SCAN DFPT Γ-point phonons with their ground state (20 atoms, 280 k-points): 2.1 min on 16 vCPUs (AMD EPYC).", "pydefect, finite-size charge corrections, 21 runs: 2 to 3 s each on 4 vCPUs, summing to 46 s.", "Its runs, timed or not, include those on the perfect crystal, and the semilocal search for the defect's structures."]}}